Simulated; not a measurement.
{"formula": "YNiAl2", "space_group": "Cmcm", "property": "relaxed structure and ground state", "method": {"name": "RPBE", "program": "dft", "in_general": "The crystal is relaxed with density functional theory in a plane-wave PAW code, using RPBE, a GGA functional, with spin. DFT starts from a learned potential's guess (PET-MAD or PET-OMat) where that lies near the starting structure, and from the starting structure too where the guess goes far. A few collinear magnetic orders are tried wherever a moment survives, and the relaxation keeps the starting symmetry unless such an order lowers it. All this is at 0 K, for perfectly ordered crystals, without zero-point energy, spin–orbit coupling, a Hubbard U or long-range dispersion forces."}, "values": {"volume_Å3_per_atom": 18.37, "density_g_per_cm3": 4.55, "formation_energy_eV_per_atom": -0.642, "band_gap_eV": 0.0, "magnetic_order": "none"}, "structure": {"cell": {"a": 4.088, "b": 10.367, "c": 6.936}, "sites": [["Y", "4c", 0, 0.0604, 0.25], ["Ni", "4c", 0, 0.7841, 0.25], ["Al", "8f", 0, 0.3411, 0.0551]], "relaxed_in": "RPBE", "starting_structure": "a calculated one from the Materials Project", "before_relaxation": {"space_group": "Cmcm", "cell": {"a": 4.018, "b": 10.292, "c": 6.85}, "sites": [["Y", "4c", 0, 0.0592, 0.25], ["Ni", "4c", 0, 0.7838, 0.25], ["Al", "8f", 0, 0.3381, 0.0557]]}}, "notes_on_the_results": {"notes": ["Relaxed YNiAl₂: space group Cmcm, 8 atoms in the primitive cell, 18.37 Å³ per atom, 4.55 g/cm³", "Neighbours: Y has 3 Ni (1 at 2.87 and 2 at 3.09 Å), 10 Al (4 at 3.11, 2 at 3.21 and 4 at 3.34 Å) and 2 Y at 3.69 Å. Ni has 6 Al (2 at 2.48 and 4 at 2.52 Å) and 3 Y (1 at 2.87 and 2 at 3.09 Å). Al has 3 Ni (1 at 2.48 and 2 at 2.52 Å), 3 Al (1 at 2.70 and 2 at 2.89 Å) and 5 Y (2 at 3.11, 1 at 3.21 and 2 at 3.34 Å).", "Formation energy: −0.642 eV per atom, from hcp Y (space group P6_3/mmc), ferromagnetic fcc Ni (space group Fm-3m) and fcc Al (space group Fm-3m).", "Magnetism: no moments. No lower state came from starting with parallel or opposed spins.", "Band gap (RPBE): none, so it is a metal. The density of states at the Fermi level, averaged over about 0.1 eV, is 0.43 per eV per atom."]}, "run_times": {"this_calculation": ["RPBE single point, 11 runs: from 5 s (8 atoms, 240 k-points, light settings) to 14 s (16 atoms, 120 k-points, spin-polarised, light settings) on 4 vCPUs (AMD EPYC), summing to 94 s.", "RPBE single point, 2 runs (16 atoms, spin-polarised, light settings): 8 s (120 k-points) and 8 s (150 k-points) on 16 vCPUs (AMD EPYC).", "RPBE relaxation (8 atoms, 300 k-points, 6 steps): 16 s on 4 vCPUs (AMD EPYC).", "RPBE single point with band energies (8 atoms, 288 k-points, bands at 261 k-points): 11 s on 4 vCPUs (AMD EPYC).", "Together these used 12 vCPU-minutes."]}}